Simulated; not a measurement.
{"series": "A molecule breaks one of a surface atom's bonds (the etchant: HX; the proton's relay: none; the surface: Si(100)-(2×1), with one X on each dimer atom; the site: 1; the bond: to *Si (a back bond); the atom's end groups: X; the atom's bonds to the solid: 3; the O atoms in its back bonds: 1)", "what_changes": "the halogen X", "about": "These values are gathered from the members' own records, and the series may have further members that aren't given here. A pair of members is compared in the methods that have both. The methods disagree on it if two put it in opposite orders, each by more than any stated margin, and it's otherwise too close to tell if one is within that margin. Signs are counted likewise. A percentage is null where the mean size is within the margin. Agreement between methods doesn't show that they're right.", "quantities": [{"quantity": "the barrier from the lowest earlier minimum on the surface to the saddle, in eV", "methods_and_checks": [{"for": ["F"], "about": "Plane-wave PAW DFT on slabs in VASP 6.6.1, with no zero-point terms. A learned potential proposed the structures, r²SCAN+rVV10 converged them, and any other method is a single point on those. Where 17 saddles from the same search were set against experiments, mostly for small molecules on silicon and metals, r²SCAN+rVV10's energy from the gas was off by 0.38 eV on average (70% of their mean size), and too low in 16. Against seven measured activation energies of eliminations from silanes, halodisilanes and germanes in the gas, r²SCAN+rVV10 with zero-point terms was off by 0.18 eV on average (8%), and missed our mark on the changes between like reactions (0.28 eV off, or about 100% of their mean size). On those molecules ωB97M-V (7%) and CCSD(T) (5%) met our marks. The highest step of one atom's removal didn't predict the measured activation energies of eight whole etches of Si and SiO₂, and missed our mark. Three of those, all by halogens or their atoms, had a stage for which no path to a stable product was found, and the other five were off by 0.8 eV on average (about 80%). These checks, and any counts of repeated searches, are from calculations in our DFT code, another code. The quickest 26 of 28 steps that were searched afresh in both codes had the same sort of outcome, though in one a search found only a part of the path. Their r²SCAN+rVV10 barriers and other energies differed by a mean 0.018 eV (under 2%), and by at most 0.05 eV but for two reaction energies (0.13 and 0.28 eV), whose searches probably found different products. The other 2 weren't compared. RPBE has no dispersion term, so can put a state that dispersion binds, as it does a large adsorbed molecule, far too high. The methods' agreement is therefore also counted without it. A value “on a cluster” is a hybrid's on the slab, corrected to the named method on a cluster that is cut from it, and so isn't independent of that hybrid's."}, {"for": ["Cl"], "about": "Plane-wave PAW DFT on slabs in VASP 6.6.1, with no zero-point terms. A learned potential proposed the structures, r²SCAN+rVV10 converged them, and any other method is a single point on those. Where 17 saddles from the same search were set against experiments, mostly for small molecules on silicon and metals, r²SCAN+rVV10's energy from the gas was off by 0.38 eV on average (70% of their mean size), and too low in 16. Against seven measured activation energies of eliminations from silanes, halodisilanes and germanes in the gas, r²SCAN+rVV10 with zero-point terms was off by 0.18 eV on average (8%), and missed our mark on the changes between like reactions (0.28 eV off, or about 100% of their mean size). On those molecules ωB97M-V (7%) and CCSD(T) (5%) met our marks. The highest step of one atom's removal didn't predict the measured activation energies of eight whole etches of Si and SiO₂, and missed our mark. Three of those, all by halogens or their atoms, had a stage for which no path to a stable product was found, and the other five were off by 0.8 eV on average (about 80%). These checks, and any counts of repeated searches, are from calculations in our DFT code, another code. The quickest 26 of 28 steps that were searched afresh in both codes had the same sort of outcome, though in one a search found only a part of the path. Their r²SCAN+rVV10 barriers and other energies differed by a mean 0.018 eV (under 2%), and by at most 0.05 eV but for two reaction energies (0.13 and 0.28 eV), whose searches probably found different products. The other 2 weren't compared. RPBE has no dispersion term, so can put a state that dispersion binds, as it does a large adsorbed molecule, far too high. The methods' agreement is therefore also counted without it."}], "members": [{"member": "F", "r²SCAN+rVV10": 1.53, "HSE06-D3(BJ)": 1.6, "rev-vdW-DF2": 1.47, "RPBE": 1.48, "ωB97M-V on a cluster": 1.65}, {"member": "Cl", "note": "Its highest saddle adds the acid across the bond the other way round, and the H and the halogen then change places. ", "r²SCAN+rVV10": 1.45, "HSE06-D3(BJ)": 1.56, "rev-vdW-DF2": 1.32, "RPBE": 2.01}], "agreement": {"margin": 0.03, "all methods but RPBE and ωB97M-V on a cluster": {"on_each_member's_sign": {"agree": 2, "disagree": 0}, "on_each_pair's_order": {"agree": 1, "disagree": 0}}, "all methods": {"on_each_member's_sign": {"agree": 2, "disagree": 0}, "on_each_pair's_order": {"agree": 0, "disagree": 1}}, "HSE06-D3(BJ) against r²SCAN+rVV10": {"on_each_member's_sign": {"agree": 2, "disagree": 0}, "on_each_pair's_order": {"agree": 1, "disagree": 0}, "mean_difference": 0.09, "mean_absolute_difference_as_percent_of_the_mean_size": 6.0, "mean_absolute_difference_in_changes_between_members_as_percent_of_their_mean_size": 50.0}, "rev-vdW-DF2 against r²SCAN+rVV10": {"on_each_member's_sign": {"agree": 2, "disagree": 0}, "on_each_pair's_order": {"agree": 1, "disagree": 0}, "mean_difference": -0.095, "mean_absolute_difference_as_percent_of_the_mean_size": 6.4, "mean_absolute_difference_in_changes_between_members_as_percent_of_their_mean_size": 87.5}, "RPBE against r²SCAN+rVV10": {"on_each_member's_sign": {"agree": 2, "disagree": 0}, "on_each_pair's_order": {"agree": 0, "disagree": 1}, "mean_difference": 0.255, "mean_absolute_difference_as_percent_of_the_mean_size": 20.5, "mean_absolute_difference_in_changes_between_members_as_percent_of_their_mean_size": 762.5}}}, {"quantity": "the largest rise on the whole way from the reactants to the products, any desorption included, in eV", "methods_and_checks": [{"for": ["F"], "about": "Plane-wave PAW DFT on slabs in VASP 6.6.1, with no zero-point terms. A learned potential proposed the structures, r²SCAN+rVV10 converged them, and any other method is a single point on those. Where 17 saddles from the same search were set against experiments, mostly for small molecules on silicon and metals, r²SCAN+rVV10's energy from the gas was off by 0.38 eV on average (70% of their mean size), and too low in 16. Against seven measured activation energies of eliminations from silanes, halodisilanes and germanes in the gas, r²SCAN+rVV10 with zero-point terms was off by 0.18 eV on average (8%), and missed our mark on the changes between like reactions (0.28 eV off, or about 100% of their mean size). On those molecules ωB97M-V (7%) and CCSD(T) (5%) met our marks. The highest step of one atom's removal didn't predict the measured activation energies of eight whole etches of Si and SiO₂, and missed our mark. Three of those, all by halogens or their atoms, had a stage for which no path to a stable product was found, and the other five were off by 0.8 eV on average (about 80%). These checks, and any counts of repeated searches, are from calculations in our DFT code, another code. The quickest 26 of 28 steps that were searched afresh in both codes had the same sort of outcome, though in one a search found only a part of the path. Their r²SCAN+rVV10 barriers and other energies differed by a mean 0.018 eV (under 2%), and by at most 0.05 eV but for two reaction energies (0.13 and 0.28 eV), whose searches probably found different products. The other 2 weren't compared. RPBE has no dispersion term, so can put a state that dispersion binds, as it does a large adsorbed molecule, far too high. The methods' agreement is therefore also counted without it. A value “on a cluster” is a hybrid's on the slab, corrected to the named method on a cluster that is cut from it, and so isn't independent of that hybrid's."}, {"for": ["Cl"], "about": "Plane-wave PAW DFT on slabs in VASP 6.6.1, with no zero-point terms. A learned potential proposed the structures, r²SCAN+rVV10 converged them, and any other method is a single point on those. Where 17 saddles from the same search were set against experiments, mostly for small molecules on silicon and metals, r²SCAN+rVV10's energy from the gas was off by 0.38 eV on average (70% of their mean size), and too low in 16. Against seven measured activation energies of eliminations from silanes, halodisilanes and germanes in the gas, r²SCAN+rVV10 with zero-point terms was off by 0.18 eV on average (8%), and missed our mark on the changes between like reactions (0.28 eV off, or about 100% of their mean size). On those molecules ωB97M-V (7%) and CCSD(T) (5%) met our marks. The highest step of one atom's removal didn't predict the measured activation energies of eight whole etches of Si and SiO₂, and missed our mark. Three of those, all by halogens or their atoms, had a stage for which no path to a stable product was found, and the other five were off by 0.8 eV on average (about 80%). These checks, and any counts of repeated searches, are from calculations in our DFT code, another code. The quickest 26 of 28 steps that were searched afresh in both codes had the same sort of outcome, though in one a search found only a part of the path. Their r²SCAN+rVV10 barriers and other energies differed by a mean 0.018 eV (under 2%), and by at most 0.05 eV but for two reaction energies (0.13 and 0.28 eV), whose searches probably found different products. The other 2 weren't compared. RPBE has no dispersion term, so can put a state that dispersion binds, as it does a large adsorbed molecule, far too high. The methods' agreement is therefore also counted without it."}], "members": [{"member": "F", "r²SCAN+rVV10": 1.53, "HSE06-D3(BJ)": 1.6, "rev-vdW-DF2": 1.47, "RPBE": 1.48, "ωB97M-V on a cluster": 1.65}, {"member": "Cl", "note": "Its highest saddle adds the acid across the bond the other way round, and the H and the halogen then change places. ", "r²SCAN+rVV10": 1.45, "HSE06-D3(BJ)": 1.56, "rev-vdW-DF2": 1.32, "RPBE": 2.08}], "agreement": {"margin": 0.03, "all methods but RPBE and ωB97M-V on a cluster": {"on_each_member's_sign": {"agree": 2, "disagree": 0}, "on_each_pair's_order": {"agree": 1, "disagree": 0}}, "all methods": {"on_each_member's_sign": {"agree": 2, "disagree": 0}, "on_each_pair's_order": {"agree": 0, "disagree": 1}}, "HSE06-D3(BJ) against r²SCAN+rVV10": {"on_each_member's_sign": {"agree": 2, "disagree": 0}, "on_each_pair's_order": {"agree": 1, "disagree": 0}, "mean_difference": 0.09, "mean_absolute_difference_as_percent_of_the_mean_size": 6.0, "mean_absolute_difference_in_changes_between_members_as_percent_of_their_mean_size": 50.0}, "rev-vdW-DF2 against r²SCAN+rVV10": {"on_each_member's_sign": {"agree": 2, "disagree": 0}, "on_each_pair's_order": {"agree": 1, "disagree": 0}, "mean_difference": -0.095, "mean_absolute_difference_as_percent_of_the_mean_size": 6.4, "mean_absolute_difference_in_changes_between_members_as_percent_of_their_mean_size": 87.5}, "RPBE against r²SCAN+rVV10": {"on_each_member's_sign": {"agree": 2, "disagree": 0}, "on_each_pair's_order": {"agree": 0, "disagree": 1}, "mean_difference": 0.29, "mean_absolute_difference_as_percent_of_the_mean_size": 22.8, "mean_absolute_difference_in_changes_between_members_as_percent_of_their_mean_size": 850.0}}}, {"quantity": "the saddle's energy from the gas, in eV", "methods_and_checks": [{"for": ["F"], "about": "Plane-wave PAW DFT on slabs in VASP 6.6.1, with no zero-point terms. A learned potential proposed the structures, r²SCAN+rVV10 converged them, and any other method is a single point on those. Where 17 saddles from the same search were set against experiments, mostly for small molecules on silicon and metals, r²SCAN+rVV10's energy from the gas was off by 0.38 eV on average (70% of their mean size), and too low in 16. Against seven measured activation energies of eliminations from silanes, halodisilanes and germanes in the gas, r²SCAN+rVV10 with zero-point terms was off by 0.18 eV on average (8%), and missed our mark on the changes between like reactions (0.28 eV off, or about 100% of their mean size). On those molecules ωB97M-V (7%) and CCSD(T) (5%) met our marks. The highest step of one atom's removal didn't predict the measured activation energies of eight whole etches of Si and SiO₂, and missed our mark. Three of those, all by halogens or their atoms, had a stage for which no path to a stable product was found, and the other five were off by 0.8 eV on average (about 80%). These checks, and any counts of repeated searches, are from calculations in our DFT code, another code. The quickest 26 of 28 steps that were searched afresh in both codes had the same sort of outcome, though in one a search found only a part of the path. Their r²SCAN+rVV10 barriers and other energies differed by a mean 0.018 eV (under 2%), and by at most 0.05 eV but for two reaction energies (0.13 and 0.28 eV), whose searches probably found different products. The other 2 weren't compared. RPBE has no dispersion term, so can put a state that dispersion binds, as it does a large adsorbed molecule, far too high. The methods' agreement is therefore also counted without it. A value “on a cluster” is a hybrid's on the slab, corrected to the named method on a cluster that is cut from it, and so isn't independent of that hybrid's."}, {"for": ["Cl"], "about": "Plane-wave PAW DFT on slabs in VASP 6.6.1, with no zero-point terms. A learned potential proposed the structures, r²SCAN+rVV10 converged them, and any other method is a single point on those. Where 17 saddles from the same search were set against experiments, mostly for small molecules on silicon and metals, r²SCAN+rVV10's energy from the gas was off by 0.38 eV on average (70% of their mean size), and too low in 16. Against seven measured activation energies of eliminations from silanes, halodisilanes and germanes in the gas, r²SCAN+rVV10 with zero-point terms was off by 0.18 eV on average (8%), and missed our mark on the changes between like reactions (0.28 eV off, or about 100% of their mean size). On those molecules ωB97M-V (7%) and CCSD(T) (5%) met our marks. The highest step of one atom's removal didn't predict the measured activation energies of eight whole etches of Si and SiO₂, and missed our mark. Three of those, all by halogens or their atoms, had a stage for which no path to a stable product was found, and the other five were off by 0.8 eV on average (about 80%). These checks, and any counts of repeated searches, are from calculations in our DFT code, another code. The quickest 26 of 28 steps that were searched afresh in both codes had the same sort of outcome, though in one a search found only a part of the path. Their r²SCAN+rVV10 barriers and other energies differed by a mean 0.018 eV (under 2%), and by at most 0.05 eV but for two reaction energies (0.13 and 0.28 eV), whose searches probably found different products. The other 2 weren't compared. RPBE has no dispersion term, so can put a state that dispersion binds, as it does a large adsorbed molecule, far too high. The methods' agreement is therefore also counted without it."}], "members": [{"member": "F", "r²SCAN+rVV10": 1.07, "HSE06-D3(BJ)": 1.24, "rev-vdW-DF2": 1.09, "RPBE": 1.46, "ωB97M-V on a cluster": 1.26}, {"member": "Cl", "note": "Its highest saddle adds the acid across the bond the other way round, and the H and the halogen then change places. ", "r²SCAN+rVV10": 1.29, "HSE06-D3(BJ)": 1.4, "rev-vdW-DF2": 1.18, "RPBE": 2.08}], "agreement": {"margin": 0.03, "all methods but RPBE and ωB97M-V on a cluster": {"on_each_member's_sign": {"agree": 2, "disagree": 0}, "on_each_pair's_order": {"agree": 1, "disagree": 0}}, "all methods": {"on_each_member's_sign": {"agree": 2, "disagree": 0}, "on_each_pair's_order": {"agree": 1, "disagree": 0}}, "HSE06-D3(BJ) against r²SCAN+rVV10": {"on_each_member's_sign": {"agree": 2, "disagree": 0}, "on_each_pair's_order": {"agree": 1, "disagree": 0}, "mean_difference": 0.14, "mean_absolute_difference_as_percent_of_the_mean_size": 11.9, "mean_absolute_difference_in_changes_between_members_as_percent_of_their_mean_size": 27.3}, "rev-vdW-DF2 against r²SCAN+rVV10": {"on_each_member's_sign": {"agree": 2, "disagree": 0}, "on_each_pair's_order": {"agree": 1, "disagree": 0}, "mean_difference": -0.045, "mean_absolute_difference_as_percent_of_the_mean_size": 5.5, "mean_absolute_difference_in_changes_between_members_as_percent_of_their_mean_size": 59.1}, "RPBE against r²SCAN+rVV10": {"on_each_member's_sign": {"agree": 2, "disagree": 0}, "on_each_pair's_order": {"agree": 1, "disagree": 0}, "mean_difference": 0.59, "mean_absolute_difference_as_percent_of_the_mean_size": 50.0, "mean_absolute_difference_in_changes_between_members_as_percent_of_their_mean_size": 181.8}}}, {"quantity": "the adsorption energy, in eV", "methods_and_checks": [{"for": ["F"], "about": "Plane-wave PAW DFT on slabs in VASP 6.6.1, with no zero-point terms. A learned potential proposed the structures, r²SCAN+rVV10 converged them, and any other method is a single point on those. Where 17 saddles from the same search were set against experiments, mostly for small molecules on silicon and metals, r²SCAN+rVV10's energy from the gas was off by 0.38 eV on average (70% of their mean size), and too low in 16. Against seven measured activation energies of eliminations from silanes, halodisilanes and germanes in the gas, r²SCAN+rVV10 with zero-point terms was off by 0.18 eV on average (8%), and missed our mark on the changes between like reactions (0.28 eV off, or about 100% of their mean size). On those molecules ωB97M-V (7%) and CCSD(T) (5%) met our marks. The highest step of one atom's removal didn't predict the measured activation energies of eight whole etches of Si and SiO₂, and missed our mark. Three of those, all by halogens or their atoms, had a stage for which no path to a stable product was found, and the other five were off by 0.8 eV on average (about 80%). These checks, and any counts of repeated searches, are from calculations in our DFT code, another code. The quickest 26 of 28 steps that were searched afresh in both codes had the same sort of outcome, though in one a search found only a part of the path. Their r²SCAN+rVV10 barriers and other energies differed by a mean 0.018 eV (under 2%), and by at most 0.05 eV but for two reaction energies (0.13 and 0.28 eV), whose searches probably found different products. The other 2 weren't compared. RPBE has no dispersion term, so can put a state that dispersion binds, as it does a large adsorbed molecule, far too high. The methods' agreement is therefore also counted without it. A value “on a cluster” is a hybrid's on the slab, corrected to the named method on a cluster that is cut from it, and so isn't independent of that hybrid's."}, {"for": ["Cl"], "about": "Plane-wave PAW DFT on slabs in VASP 6.6.1, with no zero-point terms. A learned potential proposed the structures, r²SCAN+rVV10 converged them, and any other method is a single point on those. Where 17 saddles from the same search were set against experiments, mostly for small molecules on silicon and metals, r²SCAN+rVV10's energy from the gas was off by 0.38 eV on average (70% of their mean size), and too low in 16. Against seven measured activation energies of eliminations from silanes, halodisilanes and germanes in the gas, r²SCAN+rVV10 with zero-point terms was off by 0.18 eV on average (8%), and missed our mark on the changes between like reactions (0.28 eV off, or about 100% of their mean size). On those molecules ωB97M-V (7%) and CCSD(T) (5%) met our marks. The highest step of one atom's removal didn't predict the measured activation energies of eight whole etches of Si and SiO₂, and missed our mark. Three of those, all by halogens or their atoms, had a stage for which no path to a stable product was found, and the other five were off by 0.8 eV on average (about 80%). These checks, and any counts of repeated searches, are from calculations in our DFT code, another code. The quickest 26 of 28 steps that were searched afresh in both codes had the same sort of outcome, though in one a search found only a part of the path. Their r²SCAN+rVV10 barriers and other energies differed by a mean 0.018 eV (under 2%), and by at most 0.05 eV but for two reaction energies (0.13 and 0.28 eV), whose searches probably found different products. The other 2 weren't compared. RPBE has no dispersion term, so can put a state that dispersion binds, as it does a large adsorbed molecule, far too high. The methods' agreement is therefore also counted without it."}], "members": [{"member": "F", "r²SCAN+rVV10": -0.47, "HSE06-D3(BJ)": -0.36, "rev-vdW-DF2": -0.39, "RPBE": -0.02, "ωB97M-V on a cluster": -0.39}, {"member": "Cl", "r²SCAN+rVV10": -0.16, "HSE06-D3(BJ)": -0.16, "rev-vdW-DF2": -0.14, "RPBE": 0.06}], "agreement": {"margin": 0.03, "all methods but RPBE and ωB97M-V on a cluster": {"on_each_member's_sign": {"agree": 2, "disagree": 0}, "on_each_pair's_order": {"agree": 1, "disagree": 0}}, "all methods": {"on_each_member's_sign": {"agree": 0, "disagree": 1, "too_close_to_tell": 1}, "on_each_pair's_order": {"agree": 1, "disagree": 0}}, "HSE06-D3(BJ) against r²SCAN+rVV10": {"on_each_member's_sign": {"agree": 2, "disagree": 0}, "on_each_pair's_order": {"agree": 1, "disagree": 0}, "mean_difference": 0.055, "mean_absolute_difference_as_percent_of_the_mean_size": 17.5, "mean_absolute_difference_in_changes_between_members_as_percent_of_their_mean_size": 35.5}, "rev-vdW-DF2 against r²SCAN+rVV10": {"on_each_member's_sign": {"agree": 2, "disagree": 0}, "on_each_pair's_order": {"agree": 1, "disagree": 0}, "mean_difference": 0.05, "mean_absolute_difference_as_percent_of_the_mean_size": 15.9, "mean_absolute_difference_in_changes_between_members_as_percent_of_their_mean_size": 19.4}, "RPBE against r²SCAN+rVV10": {"on_each_member's_sign": {"agree": 0, "disagree": 1, "too_close_to_tell": 1}, "on_each_pair's_order": {"agree": 1, "disagree": 0}, "mean_difference": 0.335, "mean_absolute_difference_as_percent_of_the_mean_size": 106.3, "mean_absolute_difference_in_changes_between_members_as_percent_of_their_mean_size": 74.2}}}, {"quantity": "the reaction energy, in eV", "methods_and_checks": [{"for": ["F"], "about": "Plane-wave PAW DFT on slabs in VASP 6.6.1, with no zero-point terms. A learned potential proposed the structures, r²SCAN+rVV10 converged them, and any other method is a single point on those. Where 17 saddles from the same search were set against experiments, mostly for small molecules on silicon and metals, r²SCAN+rVV10's energy from the gas was off by 0.38 eV on average (70% of their mean size), and too low in 16. Against seven measured activation energies of eliminations from silanes, halodisilanes and germanes in the gas, r²SCAN+rVV10 with zero-point terms was off by 0.18 eV on average (8%), and missed our mark on the changes between like reactions (0.28 eV off, or about 100% of their mean size). On those molecules ωB97M-V (7%) and CCSD(T) (5%) met our marks. The highest step of one atom's removal didn't predict the measured activation energies of eight whole etches of Si and SiO₂, and missed our mark. Three of those, all by halogens or their atoms, had a stage for which no path to a stable product was found, and the other five were off by 0.8 eV on average (about 80%). These checks, and any counts of repeated searches, are from calculations in our DFT code, another code. The quickest 26 of 28 steps that were searched afresh in both codes had the same sort of outcome, though in one a search found only a part of the path. Their r²SCAN+rVV10 barriers and other energies differed by a mean 0.018 eV (under 2%), and by at most 0.05 eV but for two reaction energies (0.13 and 0.28 eV), whose searches probably found different products. The other 2 weren't compared. RPBE has no dispersion term, so can put a state that dispersion binds, as it does a large adsorbed molecule, far too high. The methods' agreement is therefore also counted without it. A value “on a cluster” is a hybrid's on the slab, corrected to the named method on a cluster that is cut from it, and so isn't independent of that hybrid's."}, {"for": ["Cl"], "about": "Plane-wave PAW DFT on slabs in VASP 6.6.1, with no zero-point terms. A learned potential proposed the structures, r²SCAN+rVV10 converged them, and any other method is a single point on those. Where 17 saddles from the same search were set against experiments, mostly for small molecules on silicon and metals, r²SCAN+rVV10's energy from the gas was off by 0.38 eV on average (70% of their mean size), and too low in 16. Against seven measured activation energies of eliminations from silanes, halodisilanes and germanes in the gas, r²SCAN+rVV10 with zero-point terms was off by 0.18 eV on average (8%), and missed our mark on the changes between like reactions (0.28 eV off, or about 100% of their mean size). On those molecules ωB97M-V (7%) and CCSD(T) (5%) met our marks. The highest step of one atom's removal didn't predict the measured activation energies of eight whole etches of Si and SiO₂, and missed our mark. Three of those, all by halogens or their atoms, had a stage for which no path to a stable product was found, and the other five were off by 0.8 eV on average (about 80%). These checks, and any counts of repeated searches, are from calculations in our DFT code, another code. The quickest 26 of 28 steps that were searched afresh in both codes had the same sort of outcome, though in one a search found only a part of the path. Their r²SCAN+rVV10 barriers and other energies differed by a mean 0.018 eV (under 2%), and by at most 0.05 eV but for two reaction energies (0.13 and 0.28 eV), whose searches probably found different products. The other 2 weren't compared. RPBE has no dispersion term, so can put a state that dispersion binds, as it does a large adsorbed molecule, far too high. The methods' agreement is therefore also counted without it."}], "members": [{"member": "F", "r²SCAN+rVV10": -1.49, "HSE06-D3(BJ)": -1.25, "rev-vdW-DF2": -1.29, "RPBE": -0.93, "ωB97M-V on a cluster": -1.47}, {"member": "Cl", "r²SCAN+rVV10": -0.62, "HSE06-D3(BJ)": -0.5, "rev-vdW-DF2": -0.53, "RPBE": 0.24}], "agreement": {"margin": 0.03, "all methods but RPBE and ωB97M-V on a cluster": {"on_each_member's_sign": {"agree": 2, "disagree": 0}, "on_each_pair's_order": {"agree": 1, "disagree": 0}}, "all methods": {"on_each_member's_sign": {"agree": 1, "disagree": 1}, "on_each_pair's_order": {"agree": 1, "disagree": 0}}, "HSE06-D3(BJ) against r²SCAN+rVV10": {"on_each_member's_sign": {"agree": 2, "disagree": 0}, "on_each_pair's_order": {"agree": 1, "disagree": 0}, "mean_difference": 0.18, "mean_absolute_difference_as_percent_of_the_mean_size": 17.1, "mean_absolute_difference_in_changes_between_members_as_percent_of_their_mean_size": 13.8}, "rev-vdW-DF2 against r²SCAN+rVV10": {"on_each_member's_sign": {"agree": 2, "disagree": 0}, "on_each_pair's_order": {"agree": 1, "disagree": 0}, "mean_difference": 0.145, "mean_absolute_difference_as_percent_of_the_mean_size": 13.7, "mean_absolute_difference_in_changes_between_members_as_percent_of_their_mean_size": 12.6}, "RPBE against r²SCAN+rVV10": {"on_each_member's_sign": {"agree": 1, "disagree": 1}, "on_each_pair's_order": {"agree": 1, "disagree": 0}, "mean_difference": 0.71, "mean_absolute_difference_as_percent_of_the_mean_size": 67.3, "mean_absolute_difference_in_changes_between_members_as_percent_of_their_mean_size": 34.5}}}]}